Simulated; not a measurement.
{"formula": "Rb3CmV2O8", "space_group": "P-3m1", "property": "relaxed structure and formation energy", "method": {"name": "r²SCAN", "program": "dft", "known_error": "On compounds of Pa to Cm in our tests, with or without rVV10, it missed over 50 measured formation enthalpies by 0.07 to 0.08 eV per atom and 147 volumes by 2.2% on average."}, "notes": ["DFT took every step of the relaxation. No distortion of lower symmetry was looked for, except any that an order of spins or orbitals brings, so the crystal may be unstable against one.", "The values with spin–orbit coupling rest on a further run, with no atom moved and the spins started along c. All the others leave it out. With Pa to Cm we haven't tested the coupling's effect on the formation energy against measurement, and it can differ much between functionals and between programs.", "The hull is built from a list of measured and predicted phases of these elements, in the same method. Most of those were relaxed by a learned potential and then loosely by DFT, which in a few left the potential's cell as it was.", "In our tests the cohesive energies of 22 transition metals missed by 0.4 eV per atom on average, and a compound carries its elements' errors in proportion.", "In our tests the cohesive energies of Th to Cm missed by up to 1 eV per atom.", "The density takes Cm's mass number as 247.", "A label such as Rb1 counts that element's sites, in the structure's order.", "The formation energy is relative to bcc Rb, antiferromagnetic distorted double hcp Cm, bcc V and O₂ molecules.", "Our list of phases has no other structure of this formula, so none was compared.", "Nearly all the compounds of Cm from which the hull is built are copies of like elements' compounds, so a missing competing phase is likelier than usual.", "Curium has no stable isotope, so this crystal is radioactive.", "Its gap is called direct or indirect in the zone of the magnetic cell, which is twice as large as the crystal's primitive cell and folds its bands.", "In a wide-gap oxide of Ti, V, Nb, Ta, Mo or W, the gap in r²SCAN is typically 0 to 15% below the measured edge of absorption, by our tests.", "With spin–orbit coupling a gap in r²SCAN is usually too narrow, so it needn't be nearer the real one than the gap without.", "r²SCAN can choose the wrong magnetic order, or give one to a crystal that really has none."], "values": {"formation_energy_eV_per_atom": -2.728, "energy_above_hull_meV_per_atom": 0, "cohesive_energy_eV_per_atom": 5.45, "band_gap_eV": 3.06, "gap_is_direct": false, "least_direct_gap_eV": 3.18, "density_g_per_cm3": 4.83, "volume_Å3_per_atom": 18.02, "magnetic_order": "antiferromagnetic", "kind_of_order_is_decided_in_this_method": true, "net_moment_μB_per_formula_unit": 0.0, "formation_energy_with_spin_orbit_eV_per_atom": -2.724, "band_gap_with_spin_orbit_eV": 2.54, "dimensions_of_bonding": 3, "is_polar": false, "nearest_neighbours_Å": {"V–O": 1.65, "Cm–O": 2.33, "Rb–O": 2.72}, "neighbours": {"Rb1": "12 O (6 at 3.17 and 6 at 3.52 Å)", "Rb2": "10 O (1 at 2.72, 6 at 3.05 and 3 at 3.35 Å)", "Cm": "6 O at 2.33 Å [CmO₆ octahedron]", "V": "4 O (1 at 1.65 and 3 at 1.74 Å) [VO₄ tetrahedron]", "O1": "1 V at 1.65 Å and 4 Rb (1 at 2.72 and 3 at 3.52 Å)", "O2": "1 V at 1.74 Å, 1 Cm at 2.33 Å and 4 Rb (2 at 3.05, 1 at 3.17 and 1 at 3.35 Å)"}, "shortest_distances_of_other_pairs_Å": {"Rb–V": 3.52, "Rb–Cm": 3.83}, "lowest_mixture_of_other_formulas": [{"formula": "Rb4V2O7", "space_group": "C2/m", "share_of_atoms": 0.696, "formation_energy_eV_per_atom": -2.46, "structure_is_by_analogy": true}, {"formula": "CmVO4", "space_group": "I4_1/amd", "share_of_atoms": 0.214, "formation_energy_eV_per_atom": -3.172, "structure_is_by_analogy": true}, {"formula": "Cm2O3", "space_group": "Ia-3", "share_of_atoms": 0.089, "formation_energy_eV_per_atom": -3.499, "structure_is_by_analogy": true}], "energy_above_that_mixture_meV_per_atom": -23}, "structure": {"cell": {"a": 6.078, "c": 7.886}, "sites": [["Rb", "1a", 0, 0, 0], ["Rb", "2d", "1/3", "2/3", 0.3042], ["Cm", "1b", 0, 0, 0.5], ["V", "2d", "1/3", "2/3", 0.751], ["O", "2d", "1/3", "2/3", 0.9599], ["O", "6i", 0.1782, 0.8218, 0.6755]], "relaxed_in": "r²SCAN", "before_relaxation": {"source": "a guess, made by putting other elements into another crystal's structure, with its cell estimated from like compounds, by learned potentials and a fit to DFT's volumes", "space_group": "P-3m1", "cell": {"a": 6.123, "c": 7.964}, "sites": [["Rb", "1a", 0, 0, 0], ["Rb", "2d", "1/3", "2/3", 0.3035], ["Cm", "1b", 0, 0, 0.5], ["V", "2d", "1/3", "2/3", 0.7534], ["O", "2d", "1/3", "2/3", 0.9622], ["O", "6i", 0.1786, 0.8214, 0.678]]}}, "notes_on_the_results": {"notes": ["Through its 6 O, Cm shares corners with 6 V. Through its 4 O, V shares corners with 3 Cm. That count leaves out Rb.", "The relaxed crystal is itself among the listed phases, one built by analogy with a form of Rb₃HoV₂O₈."]}, "run_times": {"relaxation_and_ground_state": ["r²SCAN single point, 5 runs (spin-polarised): from 10 s (14 atoms, 36 k-points, light settings) to 66 s (14 atoms, 144 k-points) on 4 vCPUs, summing to 2.6 min.", "r²SCAN single point, 3 runs (28 atoms, spin-polarised): from 15 s (24 k-points, light settings) to 84 s (72 k-points) on 16 vCPUs, summing to 1.9 min.", "r²SCAN relaxation (14 atoms, 36 k-points, spin-polarised, 6 steps): 34 s on 16 vCPUs (Intel Xeon).", "r²SCAN single point with band energies, 3 runs (28 atoms, spin-polarised): from 37 s (16 k-points, bands at 13 k-points) to 2.0 min (72 k-points, bands at 65 k-points) on 16 vCPUs (Intel Xeon), summing to 4.3 min.", "r²SCAN+SOC single point with band energies, 2 runs (28 atoms, 16 k-points): 6.9 min (bands at 13 k-points) and 41 min (with a search for the band edges over many further k-points) on 16 vCPUs (Intel Xeon).", "Together these used 15 vCPU-hours."]}}